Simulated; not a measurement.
{"material": "amorphous Si₇₆B₂₄ oxide", "family": "silicate glasses and oxynitrides", "design": {"base": "Si", "second": "B", "second_percent": 24, "third": null, "third_percent": 0, "fourth": null, "fourth_percent": 0, "nitrogen": 0}, "nominal_atomic_percent": {"B": 8.33, "O": 65.28, "Si": 26.39}, "method": "One cell of this glass, which learned potentials quenched from the melt and DFT then relaxed. One cell's values scatter about the glass's. Springs kept the hot anions from pairing. So fast a quench leaves more disorder than a real glass has, and the composition may really crystallise or unmix. VASP then calculated the cells in r²SCAN+rVV10 at one k-point, without spin. A cell counts as relaxed if no force is over 0.15 eV/Å. A learned potential proposes how the ions follow a strain or a field, and directions in which it slides are pinned. That can leave one cell's modulus a fifth too high. The moduli are Voigt's averages, an upper bound. Neighbours are counted within 1.32 times the cation's usual distance to its three nearest anions, and their means are over the cations. The mean bond length averages each kind of bond's median. The formation energy is from the elements' crystals and molecules, whose runs had their own cutoff and k-meshes, with no correction. The electrons' responses are plain r²SCAN's. The spectrum is of independent electrons on a finer mesh, with the empty bands raised by HSE06's shift. Tauc's line is fitted where α is 30,000 to 200,000 per cm, and no gap is given where it ends well below the cells' lowest transitions. The index is at 633 nm, from ε∞ in a finite field, with that spectrum's dispersion.", "check_against_measurements": {"summary": "Against measurements on dense films and bulk glasses of oxides and oxynitrides, this method's mean error, and its root-mean-square error in a change, were: density 1% low and 5% (45 cases); Young's modulus 18% low and 21% (29 cases); index 1% high and 3% (34 cases); dielectric constant κ 3% low and 37% (76 cases); Tauc gap 13% low and 23% (31 cases, and 1 with no value). Over amorphous materials of all sorts, they were 1% high and 2% for 50 bond lengths, and 1% high and 13% for 53 coordination numbers. No formation energy or thermal conductivity was compared.", "properties": {"density": {"bar": "met", "least_change_taken_as_resolved": "12%"}, "Young's modulus": {"bar": "missed, with an error in a change of 21% (23% among films), against a bar of 11% and 64% for predicting no change", "least_change_taken_as_resolved": "26%"}, "refractive index": {"bar": "missed, with an error in a change of 4.1% among films, against a bar of 3.5% and 19% for predicting no change", "least_change_taken_as_resolved": "7%"}, "dielectric constant κ": {"bar": "missed, with an error in a change of 37% (45% among films), against a bar of 15% and 90% for predicting no change", "least_change_taken_as_resolved": "45%"}, "Tauc gap": {"bar": "missed, with an error in a change of 23%, against a bar of 9% and 39% for predicting no change", "least_change_taken_as_resolved": "26%"}, "mean bond length": {"bar": "missed, with an error in a change of 2.7% among films, against a bar of 2% and 22% for predicting no change", "least_change_taken_as_resolved": "4%"}, "mean coordination number": {"bar": "missed, with an error in a change of 13% (15% among films), against a bar of 10% and 69% for predicting no change", "least_change_taken_as_resolved": "17%"}}}, "atoms_in_the_cell": {"B": 8, "O": 64, "Si": 26}, "density_g_per_cm3": 2.196, "youngs_modulus_gpa": 62.857, "mean_coordination": 3.765, "mean_bond_length_angstrom": 1.571, "formation_energy_ev_per_atom": -2.884, "static_dielectric_constant": 3.768, "refractive_index": 1.472, "tauc_gap_ev": 8.578, "bulk_modulus_gpa": 42.381, "shear_modulus_gpa": 25.086, "electronic_dielectric_constant": 2.146, "hse06_gap_between_levels_at_gamma_ev": 7.459, "failures": [], "structure_from_the_learned_potential": {"cubic_cell_side_angstrom": 11.135, "positions_angstrom": {"B": [[11.047, 4.383, 1.825], [4.106, 10.865, 10.617], [9.232, 3.399, 2.958], [3.035, 11.118, 3.803], [5.072, 6.522, 9.413], [0.981, 10.142, 2.806], [7.082, 1.671, 6.068], [2.135, 9.841, 5.673]], "O": [[3.629, 2.117, 7.579], [6.053, 3.666, 0.746], [7.168, 5.369, 4.738], [9.239, 3.809, 4.246], [2.382, 6.515, 1.951], [10.725, 4.349, 9.584], [0.831, 2.064, 9.362], [10.06, 0.615, 10.376], [6.083, 7.572, 5.854], [3.024, 4.272, 3.066], [1.754, 3.976, 7.848], [10.545, 3.021, 7.297], [1.074, 9.094, 5.18], [8.095, 2.361, 10.808], [3.747, 8.729, 1.793], [3.262, 3.821, 5.636], [6.632, 9.578, 7.605], [1.151, 4.291, 1.286], [10.44, 3.263, 2.3], [8.134, 7.434, 7.483], [2.125, 8.233, 8.519], [5.585, 0.77, 8.469], [8.59, 0.558, 3.59], [10.875, 10.634, 3.066], [3.51, 0.71, 9.917], [9.984, 6.711, 10.685], [10.418, 1.251, 5.141], [3.636, 4.606, 0.494], [4.16, 9.508, 10.288], [3.898, 1.014, 3.703], [8.297, 4.938, 0.377], [5.238, 3.203, 3.918], [6.079, 1.145, 5.304], [9.688, 9.868, 5.258], [10.999, 9.061, 7.473], [3.852, 6.847, 9.923], [1.126, 8.858, 2.376], [7.683, 0.859, 6.998], [1.916, 8.235, 0.013], [10.131, 7.346, 5.722], [4.631, 5.742, 4.55], [6.262, 0.957, 2.699], [5.669, 7.257, 8.442], [8.122, 0.117, 0.975], [3.14, 10.251, 4.86], [7.46, 2.98, 5.972], [1.48, 1.919, 6.198], [8.949, 5.095, 6.529], [8.072, 3.158, 2.28], [2.038, 11.012, 2.888], [8.38, 7.346, 1.582], [10.73, 0.543, 7.677], [1.018, 10.479, 9.408], [6.28, 7.27, 3.205], [1.337, 6.14, 9.837], [7.764, 11.094, 9.499], [7.37, 9.576, 2.785], [2.175, 10.236, 6.973], [4.706, 3.018, 9.743], [5.648, 5.405, 9.95], [6.135, 8.472, 0.807], [4.756, 10.977, 0.716], [10.485, 6.465, 8.127], [10.359, 5.587, 1.883]], "Si": [[9.226, 6.167, 0.873], [9.922, 11.126, 4.265], [2.544, 2.993, 6.799], [8.177, 4.288, 5.37], [8.485, 0.782, 10.69], [5.383, 1.588, 3.901], [10.896, 5.963, 9.585], [9.395, 6.573, 6.959], [2.276, 8.069, 1.57], [6.922, 11.088, 8.118], [6.046, 6.517, 4.616], [0.065, 0.64, 9.248], [2.354, 7.389, 9.85], [4.052, 4.251, 4.297], [7.073, 8.139, 2.109], [1.275, 9.525, 8.129], [7.652, 3.504, 0.746], [0.391, 3.411, 8.556], [10.747, 8.828, 5.895], [4.769, 9.31, 0.693], [11.044, 1.669, 6.543], [4.354, 1.683, 8.929], [2.58, 4.934, 1.672], [7.554, 0.023, 2.476], [6.617, 7.973, 7.346], [4.966, 4.19, 10.81]]}}, "structure_relaxed_by_dft": {"cubic_cell_side_angstrom": 11.165, "positions_angstrom": {"B": [[11.076, 4.387, 1.846], [4.139, 10.879, 10.639], [9.25, 3.395, 2.978], [3.057, 11.155, 3.822], [5.082, 6.536, 9.428], [1.0, 10.167, 2.824], [7.111, 1.685, 6.091], [2.139, 9.889, 5.703]], "O": [[3.61, 2.134, 7.624], [6.062, 3.696, 0.757], [7.197, 5.386, 4.769], [9.247, 3.801, 4.27], [2.398, 6.528, 1.945], [10.757, 4.365, 9.601], [0.829, 2.077, 9.369], [10.064, 0.644, 10.375], [6.103, 7.587, 5.88], [3.048, 4.293, 3.07], [1.743, 3.998, 7.846], [10.564, 3.027, 7.312], [1.075, 9.143, 5.203], [8.09, 2.371, 10.845], [3.757, 8.754, 1.791], [3.281, 3.815, 5.643], [6.646, 9.605, 7.634], [1.153, 4.304, 1.305], [10.466, 3.27, 2.328], [8.162, 7.466, 7.494], [2.108, 8.267, 8.549], [5.589, 0.78, 8.461], [8.626, 0.547, 3.58], [10.922, 10.658, 3.087], [3.534, 0.69, 9.941], [10.013, 6.716, 10.725], [10.441, 1.243, 5.154], [3.636, 4.618, 0.486], [4.187, 9.514, 10.312], [3.933, 1.011, 3.714], [8.32, 4.947, 0.392], [5.259, 3.214, 3.925], [6.12, 1.165, 5.304], [9.714, 9.893, 5.265], [11.022, 9.101, 7.494], [3.853, 6.868, 9.92], [1.147, 8.88, 2.387], [7.704, 0.857, 7.018], [1.934, 8.254, 0.012], [10.169, 7.372, 5.744], [4.658, 5.749, 4.571], [6.292, 0.964, 2.699], [5.705, 7.275, 8.474], [8.149, 0.119, 0.967], [3.15, 10.305, 4.898], [7.488, 2.998, 6.02], [1.473, 1.937, 6.204], [8.988, 5.119, 6.548], [8.093, 3.156, 2.287], [2.059, 11.035, 2.909], [8.405, 7.36, 1.592], [10.762, 0.55, 7.688], [1.006, 10.521, 9.436], [6.315, 7.291, 3.23], [1.334, 6.164, 9.862], [7.751, 11.14, 9.532], [7.379, 9.606, 2.769], [2.168, 10.28, 7.007], [4.721, 3.003, 9.79], [5.64, 5.408, 9.97], [6.148, 8.462, 0.813], [4.806, 10.987, 0.708], [10.508, 6.495, 8.159], [10.378, 5.59, 1.896]], "Si": [[9.252, 6.177, 0.884], [9.952, 11.151, 4.27], [2.543, 3.003, 6.808], [8.204, 4.3, 5.403], [8.493, 0.795, 10.712], [5.413, 1.597, 3.902], [10.922, 5.98, 9.612], [9.426, 6.6, 6.981], [2.286, 8.084, 1.572], [6.931, 11.122, 8.136], [6.072, 6.532, 4.639], [0.055, 0.655, 9.264], [2.356, 7.411, 9.871], [4.073, 4.261, 4.305], [7.095, 8.153, 2.118], [1.267, 9.564, 8.158], [7.662, 3.516, 0.757], [0.385, 3.427, 8.566], [10.776, 8.861, 5.913], [4.791, 9.318, 0.692], [11.068, 1.677, 6.551], [4.36, 1.681, 8.954], [2.587, 4.942, 1.674], [7.581, 0.025, 2.469], [6.639, 7.998, 7.371], [4.971, 4.193, 10.841]]}}, "run_times": ["melt and quench on the learned potential PET-MAD-S 1.6, 6 runs (98 atoms): 2,999 to 7,248 s each on 4 vCPUs (AMD EPYC, Intel Xeon).", "r²SCAN+rVV10 relaxation in VASP, 6 runs (98 atoms): 194 to 592 s each on 16 vCPUs (AMD EPYC, Intel Xeon).", "r²SCAN response to a field in VASP, 4 runs (98 atoms): 731 to 890 s each on 16 vCPUs (Intel Xeon).", "r²SCAN response to a field in VASP (again, by damped steps, as the Born charges had missed their sum rule), 2 runs (98 atoms): 1,344 to 1,503 s each on 16 vCPUs (AMD EPYC, Intel Xeon).", "r²SCAN+rVV10 force constants in VASP, 4 runs (98 atoms): 401 to 591 s each on 16 vCPUs (AMD EPYC, Intel Xeon).", "r²SCAN+rVV10 elastic constants in VASP, 6 runs (98 atoms): 582 to 1,104 s each on 16 vCPUs (AMD EPYC, Intel Xeon).", "HSE06 levels in VASP, 4 runs (98 atoms): 85 to 225 s each on 16 vCPUs (AMD EPYC).", "r²SCAN optical spectrum in VASP, 4 runs (98 atoms): 361 to 467 s each on 16 vCPUs (AMD EPYC, Intel Xeon)."]}